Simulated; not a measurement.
{"formula": "CsGaSb2", "space_group": "C2/c", "property": "refractive index and optical absorption", "method": {"name": "r²SCAN+rVV10 by independent particles, moved to HSE06's gap, without excitons, local fields, phonons or spin–orbit coupling", "program": "dft", "known_error": "In our tests on 54 crystals with direct gaps over 1.2 eV, it missed the refractive index measured below the gap by 3% on average, while Abbe numbers were about a quarter too high, and absorption near the edge was often only half the measured."}, "notes": ["Local fields, which are strong in a molecule or a molecular ion, would lower the index most along its bonds, and can halve the birefringence. If p, d or f levels of Sb form a band edge, spin–orbit coupling mixes them, which can brighten a weak or forbidden transition, though not one that parity forbids, and can shrink the spread between polarisations.", "Coordinates of k are in the reciprocal axes of the conventional cell.", "The remaining notes are on the crystal's structure and ground state.", "With spin–orbit coupling a gap in r²SCAN+rVV10 is usually too narrow, so it needn't be nearer the real one than the gap without."], "caution": "Some of these results are doubtful; see the notes after them.", "values": {"refractive_index_at_long_wavelengths": 3.31, "electronic_permittivity": 10.9, "refractive_index_at_589_nm": 3.63, "refractive_index_at_589_nm_by_polarisation": {"along b": 3.09, "at 55° from a": 3.44, "at 34° from c": 4.26}, "birefringence_at_long_wavelengths": 0.462, "birefringence_at_589_nm": 1.164, "abbe_number": null, "onset_of_direct_absorption_at_1_per_μm_eV": 0.97, "onset_above_band_gap_eV": 0.27, "onset_of_direct_absorption_at_10_per_μm_eV": 1.8, "direct_absorption_at_589_nm_per_μm": 8.3, "efficiency_of_an_ideal_solar_cell_0.5_μm_thick_by_direct_absorption_percent": 19.2}, "structure": {"cell": {"a": 6.337, "b": 14.8, "c": 6.39, "beta": 110.94}, "sites": [["Cs", "4e", 0, 0.0965, 0.25], ["Ga", "4e", 0, 0.742, 0.25], ["Sb", "8f", 0.1494, 0.36, 0.1272]], "relaxed_in": "r²SCAN+rVV10", "starting_structure": "a calculated one from the Alexandria database"}, "ground_state": {"method": "r²SCAN+rVV10", "program": "dft", "energy_above_hull_meV_per_atom": 26, "magnetic_order": "none"}, "notes_on_the_results": {"notes": ["Every transition is moved up by 0.31 eV, which makes the least direct gap 0.83 eV, as in HSE06. The band gap in HSE06 is 0.70 eV, and without phonons nothing is absorbed between the two.", "The transition across r²SCAN+rVV10's least direct gap, at a point near k = (0.64, 0.01, −0.33), is weak: its Kane energy 2|p|²/m is 0.08 eV, as a mean over polarisations. The first transition at that point whose mean Kane energy is 1 eV or more lies 1.53 eV higher.", "Some polarisation reaches 1 per μm at 0.90 eV, and at 1.21 eV all of them do, a spread of 0.31 eV. The first polarisation lies along b and the last nearly perpendicular to the ab plane, 90° apart.", "Up to 8 eV, the mean ε₂, smoothed by 0.1 eV, has peaks of 4.2 at 1.5 eV and 15 at 3.2 eV.", "Light of 589 nm lies above the direct gap, so the index there is the real part of a complex one, which we haven't tested and which can change fast with the wavelength. The mean index rises by 0.6548 from 656 to 486 nm, for an Abbe number of 4.0, which doesn't count, since the crystal absorbs at or near those wavelengths.", "Sunlight (AM1.5G) offers 60.7 mA/cm² above the band gap of 0.70 eV, of which a film 500 nm thick on a mirror, with no reflection at its front, absorbs 49.8 by direct transitions. With only the radiative loss of a perfect absorber with that gap, a film's efficiency would be 19.2%.", "Spin–orbit coupling, which is left out, narrows the band gap by 0.17 eV, but hardly changes the least direct one.", "The onsets share the error of HSE06's gap. In our tests on 27 semiconductors to which it gave under 1 eV, HSE06 missed the measured gap by 0.2 eV on average.", "The remaining notes are on the crystal's structure and ground state.", "In r²SCAN+rVV10, a gap as narrow as this crystal's is often half the real one, or less."]}, "run_times": {"this_property": ["HSE06 single point with band energies (8 atoms, 60 k-points, bands at 8 k-points): 35 s on 16 vCPUs (Intel Xeon).", "r²SCAN+rVV10 single point with independent-particle optics (8 atoms, 120 k-points, 60-point k-mesh for the optics, 101 bands, k·p interpolation between the k-points): 63 s on 4 vCPUs (Intel Xeon).", "r²SCAN+rVV10 single point with independent-particle optics (8 atoms, 120 k-points, 1 k-point for the optics, 14 empty bands): 42 s on 4 vCPUs (Intel Xeon).", "Together these used 16 vCPU-minutes."]}}